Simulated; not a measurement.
{"formula": "Ba3AuSn3", "space_group": "C2/m", "property": "Mössbauer parameters", "of": {"nucleus": "197Au"}, "method": {"name": "r²SCAN", "program": "dft", "known_error": "Those of linear gold(I) were 11 to 38% too small, and those of square-planar gold(III) up to 1.9 mm/s off, most of all where the measured one is near zero."}, "notes": ["Spin–orbit coupling is left out, which can move the gradients at and beside Au and Sn. In our tests it moved some heavy elements' by next to nothing, and Bi's in Bi₂Se₃ by over half.", "The line was fitted to shifts from −1.47 to +2.45 mm/s, so one outside that range may be further off."], "structure": {"cell": {"a": 12.702, "b": 5.028, "c": 16.863, "beta": 109.86}, "sites": [["Ba", "4i", 0.0402, 0, 0.2723], ["Ba", "4i", 0.1739, 0, 0.5793], ["Ba", "4i", 0.3134, 0, 0.8952], ["Au", "4i", 0.4137, 0, 0.1288], ["Sn", "4i", 0.0654, 0, 0.9464], ["Sn", "4i", 0.3343, 0, 0.2695], ["Sn", "4i", 0.4637, 0, 0.575]], "relaxed_in": "r²SCAN", "starting_structure": "a calculated one from the Alexandria database"}, "values": {"sites": {"Au": {"isomer_shift_mm_per_s": null, "quadrupole_splitting_mm_per_s": 4.1, "Vzz_1e21_V_per_m2": 38.5, "asymmetry": 0.13, "Vzz_axis": "at 87° to its shortest bond (to Sn)"}}}, "ground_state": {"method": "r²SCAN", "program": "dft", "energy_above_hull_meV_per_atom": 29, "magnetic_order": "none"}, "notes_on_the_results": {"notes": ["The parameters are for atoms at rest. Velocities are for the γ ray of 77.3 keV. The splitting has the sign of eQVzz, for the ground level's tabulated quadrupole moment Q of +547 mb (Stone, IAEA, INDC(NDS)-0833, 2021).", "At Au the isomer shift comes out as +3.51 mm/s.", "By Löwdin's projections in the DFT code, Au's d orbitals hold 9.68 electrons, and dxy + dx²−y² − (dxz + dyz)/2 − dz² is −0.04, with z along the axis of Vzz. These counts move charge from anions to cations, so they compare only between sites with like neighbours, and to about 0.03 electron. A positive imbalance makes Vzz more positive, but uneven p orbitals, which aren't counted, often outweigh it.", "The isomer shift is against a source in Pt, from the density at the nucleus by a straight line that is fitted to the measured shifts of 12 sites. It misses those by nearly a fifth of their range, so the shift isn't given as a value."]}, "run_times": {"this_property": ["r²SCAN single point with electric field gradients (14 atoms, 441 k-points): 41 s on 16 vCPUs (Intel Xeon).", "r²SCAN single point with electric field gradients on a coarser k-mesh as a check (14 atoms, 200 k-points): 57 s on 4 vCPUs (Intel Xeon).", "r²SCAN single point (14 atoms, 200 k-points): 26 s on 16 vCPUs (AMD EPYC).", "Together these used 22 vCPU-minutes."]}}